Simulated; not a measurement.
{"formula": "Na3AlH6", "space_group": "P2_1/c", "property": "quasiparticle band gap", "method": {"name": "G₀W₀ from r²SCAN, without phonons or spin–orbit coupling", "program": "dft", "known_error": "In our tests on 44 semiconductors without heavy atoms, none an oxide, G₀W₀ from r²SCAN missed the measured band gap by 0.15 eV on average, and was more often too wide."}, "notes": ["Excitons absorb light below this gap: by some tens of meV in a covalent semiconductor, by up to several tenths of an eV in an oxide, and by 1 to 4 eV where molecular ions or separate groups, such as NO₂⁻ or VO₄³⁻, hold them.", "The DFT code gives the quasiparticle levels, and our own scripts extrapolate them in plane waves and k-points and interpolate them onto a denser mesh of k-points."], "structure": {"cell": {"a": 5.312, "b": 5.503, "c": 9.297, "beta": 124.8}, "sites": [["Na", "2a", 0, 0, 0], ["Na", "4e", 0.2581, 0.0482, 0.7474], ["Al", "2d", 0.5, 0, 0.5], ["H", "4e", 0.1841, 0.045, 0.283], ["H", "4e", 0.2732, 0.6699, 0.0443], ["H", "4e", 0.3994, 0.2327, 0.0612]], "relaxed_in": "r²SCAN", "starting_structure": "a measured one, of the deuterated compound, from the Crystallography Open Database"}, "values": {"band_gap_eV": 5.75, "gap_type": "direct", "valence_top_at": "Γ", "conduction_bottom_at": "Γ", "least_direct_gap_eV": 5.75, "numerical_error_eV": 0.06, "quasiparticle_weight_at_valence_top": 0.79, "quasiparticle_weight_at_conduction_bottom": 0.83, "gap_between_the_same_states_in_r²SCAN_eV": 3.54, "gap_between_the_same_states_with_bare_exchange_eV": 10.7}, "ground_state": {"method": "r²SCAN", "program": "dft", "energy_above_hull_meV_per_atom": 0, "band_gap_eV": 3.54, "magnetic_order": "none"}, "notes_on_the_results": {"notes": ["On 32 k-points, with the screening and the empty bands cut off at 100 eV, G₀W₀'s gap is an unconverged 5.58 eV. Extrapolating the mesh, from 16 and 32 points, changes that by 0.00 eV. Extrapolating the basis, by runs with harder PAW files and cutoffs of up to 260 eV on a coarser mesh, and by a remainder that is fitted to higher cutoffs in small cells, changes it by +0.17 eV. The numerical error is about ±0.06 eV, mostly from the basis."]}, "run_times": {"this_property": ["G₀W₀@r²SCAN quasiparticle energies with their ground state, 4 runs (20 atoms): from 9 s (2 k-points, 543 bands, 100 eV screening cutoff) to 29 s (2 k-points, 1,118 bands, 165 eV screening cutoff) on 4 vCPUs (Intel Xeon), summing to 76 s.", "G₀W₀@r²SCAN quasiparticle energies with their ground state, 2 runs (20 atoms): 25 s (32 k-points, 543 bands, 100 eV screening cutoff) and 33 s (2 k-points, 2,168 bands, 260 eV screening cutoff) on 16 vCPUs (Intel Xeon).", "r²SCAN single point with band energies (20 atoms, 36 k-points, bands at 10 k-points): 8 s on 4 vCPUs (Intel Xeon).", "Together these used 21 vCPU-minutes."]}}